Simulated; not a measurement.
{"material": "amorphous SiO₂/largely crystalline HfO₂ with an oxide layer of W", "family": "dipole layers between amorphous silica and largely crystalline hafnia", "design": {"dopant": "W", "codopant": null, "share": 50}, "added_cations_1e14_per_cm2": {"W": 7.26}, "method": "Learned potentials made this structure. NEP89 quenched the two films, and PET-MAD relaxed them, and then, with every mass set to 25 u, melted the middle of the stack at 5000 K, held it at 3200 K for 4.5 ps, cooled it to 1400 K in 9 ps and then to 100 K, and relaxed it. r²SCAN at 500 eV (PAW, Γ point, dipole correction) then relaxed it for up to 12 steps, towards 0.12 eV/Å. Atoms tagged 0 stayed where the potentials put them, and those tagged 2 moved as one body. The undoped stacks' and crystalline oxides' values were calculated beforehand in the DFT code, with the same PAW files. A threshold shift is the vacuum step of a blank, which is the same stack with a layer of HfO₂, less this stack's.", "check_against_measurements": "This method missed its check: for six elements, differences between mean shifts were 0.32 V off, where 0.25 was allowed and predicting no change gives 0.44. That supports a large change's direction, and not its size. The other quantities are unchecked. No measured shift was compared for W.", "limits": "There is no silicon channel, gate metal or fixed charge, and the layer was put at the interface by hand. The potentials have no explicit long-range electrostatics. PET-MAD's energies favour large dipoles more than r²SCAN's do, so it probably exaggerates differences between layers. The slab's free faces can set its gap. The melt's height is fixed by an assumed volume for each oxide, which the added thickness mostly repeats.", "note": "This is one small glass. Its step scatters from glass to glass by 0.6 to 1.2 V, depending on the layer, so only the mean of many is a prediction. A state's shares are as the DFT code divides it among the atoms, and another division would give other shares.", "zero_of_the_shifts": "The blank only adds HfO₂ to HfO₂, which should shift nothing, yet its vacuum step lies 0.26 ± 0.05 V from that of the stack with no layer, for an unknown cause. So the zero of these shifts is unsure by about that much, and those from the blank were mostly more negative than the measured ones. This layer's mean shift is negative from the blank and positive from the stack with no layer, so the calculation doesn't show which way it moves a threshold.", "threshold_shift_of_all_cells_V": {"mean": -0.239, "standard_error": 0.08, "cells": 127, "mean_from_the_stack_with_no_layer": 0.022}, "r2SCAN": {"vacuum_step_hafnia_less_silica_eV": -0.624, "slab_gap_eV": 2.114, "highest_filled_state_shares": {"O": 0.95, "Si": 0.0, "Hf": 0.04, "W": 0.0}, "lowest_empty_state_shares": {"O": 0.39, "Si": 0.02, "Hf": 0.0, "W": 0.59}, "threshold_shift_V": -0.402, "largest_force_left_eV_per_angstrom": 0.356, "dopants": {"W": {"effective_coordination_number": 4.4, "oxygen_bond_angstrom": 1.825, "share_of_its_oxygens_on_Si": 0.14, "share_of_its_oxygens_on_Hf": 0.63}}, "Si_O_Si_bridges": 45, "oxygens_on_one_Si": 6, "O_O_bonds": 0}, "structure_from_the_learned_potentials": {"cell_angstrom": [10.5, 10.5, 31.0], "elements": "O Si O Si O O O O O O Si O Si O O O O Si O Si O O O Si O O Si O O O O Si Si Si O O Si O Si O O O O O O O Si Si Si O Si O Si Si O Si O O O O Si O Si Si O O O O O O Si O O Hf O O O O O O O Hf O O Hf O O Hf Hf Hf Hf O O O O O Hf O O O O O Hf O Hf Hf Hf O Hf O Hf Hf O O O Hf O Hf Hf O O O O Hf O O O O O O Hf O O Hf O O Hf O O Hf Hf O O O O O W W O O O O W W O O O O W O O O W O O O W O O O O O O O O W", "tags": "10001100010110110101101110011001111100011100111000100111100001000000010011211212221112221112221121211221212112211211211221221222211222112112221111111111111111111111111111111111", "positions_angstrom": [[1.166, 3.013, 10.404], [8.499, 0.38, 6.526], [6.005, 5.307, 8.118], [9.253, 5.872, 7.061], [7.054, 2.05, 12.132], [6.966, 3.705, 10.01], [2.183, 1.842, 8.306], [8.112, 10.235, 7.969], [0.698, 2.908, 6.386], [6.217, 8.993, 9.376], [9.8, 2.844, 7.233], [9.848, 5.956, 10.555], [0.981, 1.78, 9.388], [5.594, 0.103, 7.499], [3.036, 3.645, 12.15], [9.062, 0.54, 11.218], [1.512, 9.627, 7.975], [6.507, 8.493, 10.879], [10.091, 1.973, 8.57], [9.109, 7.242, 9.907], [4.378, 4.061, 9.863], [7.318, 10.379, 5.514], [6.772, 0.973, 9.849], [4.159, 4.523, 11.403], [6.939, 9.758, 11.821], [7.854, 5.862, 6.228], [1.434, 7.113, 6.211], [0.419, 9.528, 12.377], [2.898, 8.242, 9.924], [1.994, 0.681, 5.946], [9.397, 4.352, 7.599], [10.288, 10.017, 10.947], [0.861, 1.712, 14.365], [1.466, 3.32, 11.95], [9.349, 6.525, 13.009], [5.127, 7.946, 11.488], [5.011, 2.874, 6.311], [5.503, 6.865, 6.01], [4.252, 7.87, 6.018], [7.667, 7.373, 10.69], [2.676, 8.206, 12.478], [0.927, 0.39, 10.215], [9.069, 6.907, 8.324], [4.816, 9.271, 5.302], [9.876, 8.668, 10.148], [3.512, 6.005, 11.345], [6.988, 3.61, 11.637], [2.5, 8.381, 8.367], [2.096, 2.129, 6.702], [8.59, 2.023, 6.503], [3.57, 7.602, 11.254], [5.71, 4.23, 5.73], [5.738, 3.947, 8.994], [9.626, 5.3, 12.022], [8.349, 4.305, 12.117], [7.454, 0.72, 11.308], [0.49, 4.514, 12.429], [1.685, 7.072, 7.831], [0.053, 6.23, 6.093], [9.991, 10.393, 6.22], [1.025, 9.971, 6.445], [5.607, 4.339, 12.151], [6.66, 10.376, 8.681], [6.28, 5.552, 6.517], [3.852, 8.416, 7.485], [5.303, 1.534, 5.429], [3.381, 3.003, 6.276], [5.571, 2.79, 7.855], [1.128, 8.597, 5.616], [1.176, 1.979, 12.81], [5.718, 0.02, 5.876], [2.946, 6.941, 5.526], [5.183, 6.34, 17.285], [8.174, 8.905, 19.991], [6.384, 9.225, 23.878], [1.692, 2.807, 15.331], [8.171, 0.511, 22.085], [6.382, 3.978, 23.879], [4.775, 3.61, 18.546], [8.134, 3.652, 25.69], [8.134, 8.903, 25.691], [4.632, 5.092, 24.173], [9.645, 8.61, 21.319], [1.231, 2.455, 21.521], [10.054, 1.466, 21.582], [9.883, 9.226, 23.874], [1.14, 1.21, 25.638], [8.132, 10.341, 24.164], [9.125, 6.764, 14.92], [2.775, 1.203, 21.634], [7.941, 4.553, 20.141], [9.886, 1.251, 23.683], [4.634, 1.21, 25.637], [2.88, 3.979, 23.88], [4.765, 0.282, 13.649], [3.142, 5.031, 20.036], [4.634, 10.34, 24.165], [2.615, 0.002, 19.994], [1.131, 3.65, 25.698], [1.367, 7.593, 21.011], [7.976, 6.883, 20.377], [6.383, 6.502, 23.688], [2.882, 7.756, 25.269], [10.072, 5.513, 19.664], [2.882, 2.503, 25.265], [5.466, 2.142, 17.276], [9.883, 2.505, 25.266], [7.369, 8.542, 17.86], [0.893, 9.279, 20.074], [1.129, 8.903, 25.692], [1.133, 5.09, 24.172], [9.964, 6.599, 21.545], [4.647, 0.226, 22.05], [2.886, 1.256, 23.677], [9.974, 0.273, 19.832], [8.73, 1.492, 18.649], [4.629, 3.65, 25.693], [6.086, 6.993, 21.55], [2.832, 6.328, 21.572], [9.886, 3.975, 23.878], [8.126, 1.213, 25.635], [1.044, 5.378, 22.131], [1.139, 6.462, 25.641], [1.132, 10.342, 24.164], [6.642, 8.886, 21.207], [2.888, 6.506, 23.685], [2.882, 9.23, 23.883], [9.883, 6.502, 23.688], [8.135, 6.462, 25.643], [8.383, 5.135, 22.015], [6.382, 0.997, 21.352], [6.381, 1.252, 23.679], [4.634, 8.9, 25.691], [6.384, 7.754, 25.27], [9.917, 2.132, 14.897], [2.008, 2.094, 18.181], [9.883, 7.758, 25.267], [4.626, 5.177, 22.095], [7.64, 5.074, 18.045], [6.381, 2.505, 25.263], [8.135, 5.092, 24.17], [4.633, 6.459, 25.647], [1.056, 10.421, 21.988], [9.85, 2.749, 17.484], [5.688, 3.8, 16.04], [0.9, 4.849, 17.227], [0.151, 3.583, 16.156], [2.796, 0.581, 18.146], [1.926, 7.068, 18.419], [7.304, 0.335, 19.604], [4.596, 0.887, 18.641], [9.644, 4.753, 15.253], [4.588, 10.031, 15.162], [4.677, 4.112, 20.267], [9.066, 2.758, 20.25], [7.25, 6.194, 15.368], [6.176, 0.484, 16.143], [4.289, 7.627, 21.235], [1.571, 9.008, 13.741], [5.844, 8.735, 15.416], [8.666, 0.203, 16.988], [6.034, 5.45, 20.112], [6.425, 5.32, 16.731], [1.565, 9.782, 17.935], [6.498, 3.056, 20.77], [8.466, 8.723, 15.132], [7.475, 9.512, 16.398], [7.177, 2.46, 17.968], [1.248, 0.145, 14.603], [3.625, 0.695, 16.322], [3.124, 8.945, 14.883], [10.042, 8.122, 18.901], [4.061, 2.618, 21.082], [0.634, 7.796, 14.496], [10.035, 6.926, 16.67], [0.318, 6.52, 18.246]]}, "structure_after_r2SCAN": {"cell_angstrom": [10.5, 10.5, 31.0], "elements": "O Si O Si O O O O O O Si O Si O O O O Si O Si O O O Si O O Si O O O O Si Si Si O O Si O Si O O O O O O O Si Si Si O Si O Si Si O Si O O O O Si O Si Si O O O O O O Si O O Hf O O O O O O O Hf O O Hf O O Hf Hf Hf Hf O O O O O Hf O O O O O Hf O Hf Hf Hf O Hf O Hf Hf O O O Hf O Hf Hf O O O O Hf O O O O O O Hf O O Hf O O Hf O O Hf Hf O O O O O W W O O O O W W O O O O W O O O W O O O W O O O O O O O O W", "tags": "10001100010110110101101110011001111100011100111000100111100001000000010011211212221112221112221121211221212112211211211221221222211222112112221111111111111111111111111111111111", "positions_angstrom": [[1.142, 2.961, 10.472], [8.499, 0.38, 6.526], [6.005, 5.307, 8.118], [9.253, 5.872, 7.061], [7.079, 2.072, 12.123], [6.971, 3.723, 10.007], [2.183, 1.842, 8.306], [8.112, 10.235, 7.969], [0.698, 2.908, 6.386], [6.186, 9.011, 9.38], [9.8, 2.844, 7.233], [9.827, 6.061, 10.691], [0.98, 1.771, 9.404], [5.594, 0.103, 7.499], [3.023, 3.635, 12.155], [9.074, 0.534, 11.248], [1.512, 9.627, 7.975], [6.475, 8.52, 10.888], [10.091, 1.973, 8.57], [9.094, 7.272, 9.921], [4.378, 4.021, 9.863], [7.318, 10.379, 5.514], [6.799, 0.978, 9.841], [4.151, 4.497, 11.401], [6.912, 9.787, 11.822], [7.854, 5.862, 6.228], [1.434, 7.113, 6.211], [0.439, 9.537, 12.425], [2.9, 8.239, 9.919], [1.994, 0.681, 5.946], [9.397, 4.352, 7.599], [10.306, 10.016, 10.992], [0.969, 1.754, 14.552], [1.437, 3.33, 12.015], [9.359, 6.45, 13.289], [5.095, 7.978, 11.502], [5.011, 2.874, 6.311], [5.503, 6.865, 6.01], [4.252, 7.87, 6.018], [7.64, 7.409, 10.678], [2.62, 8.128, 12.463], [0.936, 0.374, 10.222], [9.069, 6.907, 8.324], [4.816, 9.271, 5.302], [9.868, 8.695, 10.154], [3.533, 5.985, 11.299], [7.0, 3.633, 11.637], [2.5, 8.381, 8.367], [2.096, 2.129, 6.702], [8.59, 2.023, 6.503], [3.553, 7.581, 11.253], [5.71, 4.23, 5.73], [5.738, 3.947, 8.994], [9.614, 5.362, 12.146], [8.335, 4.358, 12.134], [7.468, 0.734, 11.309], [0.498, 4.566, 12.439], [1.685, 7.072, 7.831], [0.053, 6.23, 6.093], [9.991, 10.393, 6.22], [1.025, 9.971, 6.445], [5.602, 4.333, 12.143], [6.66, 10.376, 8.681], [6.28, 5.552, 6.517], [3.852, 8.416, 7.485], [5.303, 1.534, 5.429], [3.381, 3.003, 6.276], [5.571, 2.79, 7.855], [1.128, 8.597, 5.616], [1.114, 2.073, 12.973], [5.718, 0.02, 5.876], [2.946, 6.941, 5.526], [5.344, 6.349, 17.567], [8.198, 8.939, 20.467], [6.425, 9.304, 24.346], [1.803, 2.836, 15.491], [8.224, 0.542, 22.542], [6.422, 4.057, 24.347], [4.805, 3.655, 18.964], [8.175, 3.731, 26.158], [8.175, 8.982, 26.159], [4.673, 5.171, 24.64], [9.717, 8.636, 21.757], [1.238, 2.513, 22.048], [10.08, 1.496, 22.036], [9.924, 9.305, 24.342], [1.181, 1.288, 26.105], [8.173, 10.42, 24.632], [9.333, 6.702, 15.247], [2.797, 1.29, 22.086], [8.013, 4.598, 20.584], [9.927, 1.33, 24.151], [4.675, 1.288, 26.105], [2.921, 4.058, 24.348], [4.984, 0.438, 14.157], [3.208, 5.097, 20.492], [4.675, 10.418, 24.633], [2.392, 0.343, 20.318], [1.172, 3.728, 26.166], [1.458, 7.641, 21.428], [8.02, 6.928, 20.83], [6.424, 6.581, 24.156], [2.923, 7.834, 25.737], [10.073, 5.483, 20.146], [2.923, 2.582, 25.732], [5.52, 2.165, 17.686], [9.924, 2.584, 25.733], [7.368, 8.505, 18.343], [0.907, 9.314, 20.541], [1.169, 8.982, 26.16], [1.174, 5.169, 24.64], [10.026, 6.626, 22.008], [4.67, 0.307, 22.48], [2.926, 1.335, 24.145], [9.949, 0.271, 20.251], [8.753, 1.52, 19.066], [4.67, 3.729, 26.161], [6.154, 7.006, 22.014], [2.908, 6.387, 22.037], [9.927, 4.054, 24.346], [8.167, 1.292, 26.103], [1.106, 5.453, 22.591], [1.18, 6.541, 26.109], [1.173, 10.421, 24.632], [6.721, 8.908, 21.725], [2.928, 6.584, 24.153], [2.922, 9.309, 24.35], [9.923, 6.58, 24.156], [8.176, 6.54, 26.111], [8.414, 5.194, 22.472], [6.438, 1.059, 21.829], [6.422, 1.331, 24.147], [4.675, 8.978, 26.159], [6.425, 7.832, 25.737], [10.071, 1.952, 15.277], [1.57, 1.875, 17.977], [9.924, 7.837, 25.735], [4.692, 5.232, 22.555], [7.74, 5.092, 18.479], [6.422, 2.583, 25.73], [8.176, 5.17, 24.638], [4.674, 6.538, 26.115], [1.096, 10.467, 22.436], [9.553, 2.795, 17.672], [5.824, 3.755, 16.443], [0.901, 4.661, 17.762], [0.282, 3.462, 16.557], [2.611, 0.535, 18.402], [1.985, 6.859, 18.83], [7.294, 0.367, 20.066], [4.334, 1.046, 18.882], [9.981, 4.697, 15.544], [4.633, 9.932, 15.478], [4.734, 4.16, 20.68], [9.11, 2.77, 20.669], [7.498, 6.055, 15.744], [6.103, 0.376, 16.703], [4.37, 7.671, 21.672], [1.636, 9.017, 13.777], [5.922, 8.676, 15.766], [8.641, 0.17, 17.442], [6.101, 5.48, 20.54], [6.587, 5.283, 17.11], [1.656, 9.52, 18.439], [6.524, 3.103, 21.244], [8.54, 8.597, 15.675], [7.49, 9.44, 16.867], [7.119, 2.468, 18.556], [1.457, 0.17, 14.593], [3.45, 0.292, 16.637], [3.273, 8.865, 14.783], [10.118, 8.053, 19.338], [4.068, 2.677, 21.478], [0.677, 7.885, 14.652], [10.231, 6.828, 17.02], [0.351, 6.439, 18.678]]}, "run_times": ["melt and quench of 2 cells with the learned potential PET-MAD, 64 runs (176 atoms): 2,266 to 5,828 s each on 4 vCPUs (AMD EPYC, Intel Xeon).", "r²SCAN relaxation, 126 runs (176 atoms): 113 to 816 s each on 16 vCPUs (AMD EPYC, Intel Xeon).", "HSE06 single point, 4 runs (176 atoms): 574 to 992 s each on 16 vCPUs (AMD EPYC, Intel Xeon).", "r²SCAN relaxation (176 atoms): 554 s on 16 vCPUs (AMD EPYC)."]}